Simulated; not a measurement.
{"material": "amorphous SiO₂/largely crystalline HfO₂ with an oxide layer of 75% Th and 25% Sr", "family": "dipole layers between amorphous silica and largely crystalline hafnia", "design": {"dopant": "Sr", "codopant": "Th", "share": 75}, "added_cations_1e14_per_cm2": {"Sr": 1.81, "Th": 5.44}, "method": "Learned potentials made this structure. NEP89 quenched the two films, and PET-MAD relaxed them, and then, with every mass set to 25 u, melted the middle of the stack at 5000 K, held it at 3200 K for 4.5 ps, cooled it to 1400 K in 9 ps and then to 100 K, and relaxed it. r²SCAN at 500 eV (PAW, Γ point, dipole correction) then relaxed it for up to 12 steps, towards 0.12 eV/Å. Atoms tagged 0 stayed where the potentials put them, and those tagged 2 moved as one body. The undoped stacks' and crystalline oxides' values were calculated beforehand in the DFT code, with the same PAW files. A threshold shift is the vacuum step of a blank, which is the same stack with a layer of HfO₂, less this stack's.", "check_against_measurements": "This method missed its check: for six elements, differences between mean shifts were 0.32 V off, where 0.25 was allowed and predicting no change gives 0.44. That supports a large change's direction, and not its size. The other quantities are unchecked. Measured with Sr alone, in other stacks: the most negative of five caps of unknown dose (Kirsch et al., Applied Physics Letters, 2008), whose shifts were 0.25 to 0.6 V in size (Sivasubramani et al., VLSI Symposium 2007). No measured shift was compared for Th.", "limits": "There is no silicon channel, gate metal or fixed charge, and the layer was put at the interface by hand. The potentials have no explicit long-range electrostatics. PET-MAD's energies favour large dipoles more than r²SCAN's do, so it probably exaggerates differences between layers. The slab's free faces can set its gap. The melt's height is fixed by an assumed volume for each oxide, which the added thickness mostly repeats.", "note": "This is one small glass. Its step scatters from glass to glass by 0.6 to 1.2 V, depending on the layer, so only the mean of many is a prediction. A state's shares are as the DFT code divides it among the atoms, and another division would give other shares.", "zero_of_the_shifts": "The blank only adds HfO₂ to HfO₂, which should shift nothing, yet its vacuum step lies 0.26 ± 0.05 V from that of the stack with no layer, for an unknown cause. So the zero of these shifts is unsure by about that much, and those from the blank were mostly more negative than the measured ones.", "threshold_shift_of_all_cells_V": {"mean": -0.555, "standard_error": 0.072, "cells": 128, "mean_from_the_stack_with_no_layer": -0.291}, "r2SCAN": {"vacuum_step_hafnia_less_silica_eV": 1.187, "slab_gap_eV": 2.565, "highest_filled_state_shares": {"O": 0.95, "Si": 0.0, "Hf": 0.05, "Th": 0.0, "Sr": 0.0}, "lowest_empty_state_shares": {"O": 0.64, "Si": 0.35, "Hf": 0.0, "Th": 0.0, "Sr": 0.01}, "threshold_shift_V": -3.048, "largest_force_left_eV_per_angstrom": 0.525, "dopants": {"Sr": {"effective_coordination_number": 5.91, "oxygen_bond_angstrom": 2.584, "share_of_its_oxygens_on_Si": 0.67, "share_of_its_oxygens_on_Hf": 0.75}, "Th": {"effective_coordination_number": 6.13, "oxygen_bond_angstrom": 2.357, "share_of_its_oxygens_on_Si": 0.33, "share_of_its_oxygens_on_Hf": 0.67}}, "Si_O_Si_bridges": 40, "oxygens_on_one_Si": 15, "O_O_bonds": 0}, "structure_from_the_learned_potentials": {"cell_angstrom": [10.5, 10.5, 30.0], "elements": "O O O O Si O Si O O O O O Si O O Si Si Si O Si Si O O O Si O Si O O Si O O O Si O O O O O Si Si O O Si O O O O O Si Si O O O O O O Si Si O Si O O O Si Si O O Si O O Si O Hf Hf O O O O O O O O O O O O Hf O O Hf Hf O O O Hf Hf O O Hf O Hf Hf O Hf Hf Hf Hf O O Hf O Hf O O O O O O O O O O Hf O O O O Hf Hf Hf Hf O O O O Hf O Hf O O Hf O O O O O O O O O Th O Th O O Th O O Th Sr O O Sr Th Th", "tags": "0100111100100001010001101111000100100000111011001000101111110001101011012121122222111221122212221112111211211122221211112111212221121222222121111111111111111111111111", "positions_angstrom": [[7.958, 3.794, 7.846], [6.467, 8.824, 10.17], [5.118, 6.359, 5.546], [9.864, 5.05, 6.295], [3.115, 9.179, 9.865], [0.969, 3.084, 10.128], [4.066, 6.905, 11.702], [6.359, 0.052, 12.374], [9.252, 0.925, 7.997], [0.346, 1.408, 5.864], [3.907, 7.854, 10.35], [6.62, 9.999, 7.86], [1.799, 3.466, 8.808], [5.679, 4.941, 7.635], [5.818, 0.955, 5.687], [1.036, 6.91, 11.647], [1.825, 1.175, 6.542], [7.189, 9.675, 11.371], [1.164, 7.209, 6.753], [4.845, 2.131, 6.238], [5.746, 4.946, 6.002], [6.052, 3.769, 9.895], [4.027, 2.85, 11.453], [1.703, 10.051, 6.547], [2.398, 10.42, 12.671], [8.987, 8.153, 15.339], [8.828, 7.193, 12.325], [5.193, 7.237, 12.725], [5.318, 7.782, 7.876], [0.31, 5.913, 7.327], [3.46, 8.271, 6.201], [4.172, 5.381, 11.094], [8.858, 8.914, 9.026], [5.643, 9.071, 8.809], [8.119, 8.675, 12.236], [2.117, 8.838, 8.626], [7.311, 4.863, 5.537], [4.976, 3.59, 5.486], [1.847, 2.175, 7.83], [2.095, 8.552, 7.028], [9.649, 7.558, 9.595], [10.41, 7.465, 12.735], [1.524, 1.277, 12.817], [9.296, 1.217, 6.368], [10.492, 3.641, 13.087], [3.387, 3.842, 9.117], [4.357, 10.012, 9.127], [9.771, 6.56, 8.352], [8.756, 6.758, 10.705], [6.4, 3.652, 8.319], [5.002, 7.804, 6.276], [8.697, 2.614, 5.792], [0.556, 7.837, 10.336], [8.28, 0.032, 5.818], [6.83, 2.822, 16.468], [5.799, 1.59, 14.448], [2.504, 7.101, 12.306], [8.369, 10.406, 8.899], [5.396, 0.175, 13.698], [4.358, 7.44, 16.219], [6.719, 10.214, 6.223], [3.318, 1.574, 5.964], [5.481, 2.404, 7.748], [1.75, 9.469, 13.794], [7.297, 1.999, 15.132], [8.514, 4.124, 6.349], [2.404, 9.928, 11.089], [6.064, 8.851, 5.598], [4.428, 3.942, 10.375], [7.94, 0.368, 10.37], [1.253, 4.799, 8.059], [4.319, 6.046, 17.049], [6.152, 2.506, 22.691], [6.296, 7.848, 19.129], [7.617, 2.503, 24.083], [8.068, 0.644, 15.544], [0.741, 2.581, 19.388], [0.899, 6.006, 22.694], [0.899, 9.51, 22.69], [0.902, 2.509, 22.7], [8.875, 9.519, 22.493], [3.663, 7.76, 24.45], [2.196, 2.494, 17.22], [5.683, 0.657, 17.225], [8.336, 5.958, 13.183], [6.469, 4.251, 24.513], [3.626, 9.52, 22.494], [8.598, 9.548, 16.612], [1.909, 10.056, 19.589], [3.661, 4.258, 24.46], [5.039, 7.754, 22.984], [7.622, 6.003, 24.082], [4.608, 4.232, 20.905], [1.224, 7.758, 24.502], [8.877, 2.507, 22.501], [5.033, 0.756, 22.983], [9.39, 2.621, 20.149], [1.656, 7.999, 17.205], [4.6, 0.706, 20.719], [10.283, 0.759, 22.985], [9.82, 0.721, 20.85], [0.918, 8.308, 18.983], [8.797, 9.493, 20.41], [6.474, 7.754, 24.509], [9.068, 6.126, 20.135], [3.538, 9.336, 20.367], [7.622, 9.508, 24.079], [7.453, 4.487, 17.489], [7.528, 2.156, 19.485], [4.568, 2.571, 18.672], [2.371, 6.006, 24.079], [6.149, 9.505, 22.694], [2.37, 2.507, 24.088], [8.909, 4.258, 24.457], [2.425, 7.578, 20.18], [1.218, 0.756, 24.512], [0.08, 10.094, 16.134], [2.337, 4.708, 19.597], [10.187, 7.9, 20.808], [10.471, 6.4, 18.737], [8.908, 0.755, 24.458], [4.684, 6.418, 18.62], [7.357, 5.982, 18.895], [3.704, 5.94, 20.367], [6.466, 0.756, 24.508], [9.87, 4.403, 20.943], [3.66, 0.759, 24.456], [1.221, 4.26, 24.514], [10.286, 7.759, 22.981], [5.951, 1.071, 19.147], [4.692, 9.51, 16.608], [10.285, 4.255, 22.988], [4.953, 7.719, 20.847], [8.876, 6.009, 22.497], [8.914, 7.76, 24.45], [3.629, 6.004, 22.497], [2.37, 9.511, 24.078], [3.626, 2.511, 22.502], [5.034, 4.252, 22.988], [6.988, 9.877, 19.644], [6.15, 6.002, 22.698], [9.499, 4.421, 14.654], [10.345, 3.096, 15.939], [8.059, 2.995, 14.147], [0.462, 5.698, 15.374], [0.841, 5.389, 11.304], [2.808, 2.955, 14.572], [5.63, 9.488, 14.754], [6.835, 8.52, 17.229], [7.744, 7.699, 20.542], [3.324, 0.353, 16.021], [0.78, 7.932, 15.216], [3.055, 5.062, 16.893], [0.896, 4.419, 17.641], [8.254, 5.341, 16.006], [9.534, 9.243, 18.511], [2.888, 2.588, 20.14], [9.143, 4.006, 18.503], [5.558, 5.076, 16.586], [1.242, 1.318, 15.413], [6.551, 7.038, 14.819], [3.935, 0.245, 13.056], [4.603, 9.2, 18.668], [9.329, 4.043, 11.069], [2.093, 3.46, 12.447], [4.279, 2.713, 16.379]]}, "structure_after_r2SCAN": {"cell_angstrom": [10.5, 10.5, 30.0], "elements": "O O O O Si O Si O O O O O Si O O Si Si Si O Si Si O O O Si O Si O O Si O O O Si O O O O O Si Si O O Si O O O O O Si Si O O O O O O Si Si O Si O O O Si Si O O Si O O Si O Hf Hf O O O O O O O O O O O O Hf O O Hf Hf O O O Hf Hf O O Hf O Hf Hf O Hf Hf Hf Hf O O Hf O Hf O O O O O O O O O O Hf O O O O Hf Hf Hf Hf O O O O Hf O Hf O O Hf O O O O O O O O O Th O Th O O Th O O Th Sr O O Sr Th Th", "tags": "0100111100100001010001101111000100100000111011001000101111110001101011012121122222111221122212221112111211211122221211112111212221121222222121111111111111111111111111", "positions_angstrom": [[7.958, 3.794, 7.846], [6.425, 8.838, 10.18], [5.118, 6.359, 5.546], [9.864, 5.05, 6.295], [3.019, 9.35, 9.876], [0.951, 3.08, 10.102], [3.923, 6.904, 11.679], [6.144, 0.228, 12.234], [9.252, 0.925, 7.997], [0.346, 1.408, 5.864], [3.708, 8.108, 10.593], [6.62, 9.999, 7.86], [1.799, 3.466, 8.808], [5.679, 4.941, 7.635], [5.818, 0.955, 5.687], [0.794, 6.767, 11.641], [1.825, 1.175, 6.542], [7.054, 9.796, 11.357], [1.164, 7.209, 6.753], [4.845, 2.131, 6.238], [5.746, 4.946, 6.002], [6.046, 3.736, 9.896], [3.938, 3.303, 11.657], [1.703, 10.051, 6.547], [2.13, 10.546, 12.513], [8.533, 8.548, 15.188], [8.628, 7.324, 12.266], [4.912, 7.196, 12.842], [5.318, 7.782, 7.876], [0.31, 5.913, 7.327], [3.46, 8.271, 6.201], [4.416, 5.701, 10.667], [8.858, 8.914, 9.026], [5.643, 9.071, 8.809], [7.97, 8.828, 12.266], [2.117, 8.838, 8.626], [7.311, 4.863, 5.537], [4.976, 3.59, 5.486], [1.847, 2.175, 7.83], [2.095, 8.552, 7.028], [9.598, 7.536, 9.596], [10.215, 7.504, 12.693], [1.175, 1.319, 12.824], [9.296, 1.217, 6.368], [10.234, 3.695, 13.361], [3.381, 3.822, 9.134], [4.357, 10.012, 9.127], [9.771, 6.56, 8.352], [8.555, 6.897, 10.658], [6.4, 3.652, 8.319], [5.002, 7.804, 6.276], [8.697, 2.614, 5.792], [0.518, 7.759, 10.329], [8.28, 0.032, 5.818], [6.262, 3.404, 16.136], [5.443, 1.978, 14.122], [2.326, 6.578, 12.138], [8.406, 10.409, 8.926], [5.093, 0.52, 13.483], [3.752, 8.025, 16.025], [6.719, 10.214, 6.223], [3.318, 1.574, 5.964], [5.481, 2.404, 7.748], [1.658, 9.277, 13.326], [6.819, 2.489, 14.909], [8.514, 4.124, 6.349], [2.175, 10.282, 10.854], [6.064, 8.851, 5.598], [4.419, 4.112, 10.384], [7.892, 0.41, 10.349], [1.253, 4.799, 8.059], [3.749, 6.652, 16.872], [5.353, 3.255, 22.497], [5.616, 8.488, 18.912], [6.818, 3.253, 23.889], [7.621, 1.199, 15.469], [0.157, 3.299, 19.319], [0.1, 6.755, 22.5], [0.1, 10.26, 22.496], [0.103, 3.258, 22.506], [8.076, 10.268, 22.299], [2.864, 8.509, 24.256], [1.771, 3.06, 17.148], [4.874, 1.367, 17.008], [8.053, 6.087, 13.068], [5.67, 5.001, 24.319], [2.827, 10.27, 22.3], [8.112, 10.009, 16.398], [1.263, 10.67, 19.198], [2.862, 5.007, 24.266], [4.24, 8.504, 22.79], [6.822, 6.752, 23.888], [3.875, 4.989, 20.727], [0.425, 8.508, 24.309], [8.078, 3.256, 22.307], [4.234, 1.506, 22.789], [8.771, 3.347, 19.92], [0.991, 8.148, 17.166], [3.878, 1.446, 20.407], [9.484, 1.508, 22.791], [9.06, 1.444, 20.63], [0.229, 8.893, 18.825], [8.104, 10.214, 20.201], [5.675, 8.503, 24.315], [8.298, 6.837, 20.028], [2.852, 10.053, 20.109], [6.822, 10.257, 23.886], [6.831, 4.894, 17.49], [6.871, 3.031, 19.043], [4.144, 3.466, 18.464], [1.572, 6.755, 23.886], [5.35, 10.255, 22.5], [1.571, 3.257, 23.894], [8.11, 5.007, 24.263], [1.693, 8.298, 20.1], [0.418, 1.505, 24.318], [-0.361, 10.46, 15.898], [1.704, 5.488, 19.332], [9.454, 8.627, 20.626], [9.697, 7.052, 18.65], [8.109, 1.505, 24.264], [4.023, 7.067, 18.439], [6.685, 6.55, 18.75], [3.008, 6.711, 20.199], [5.667, 1.506, 24.315], [9.118, 5.115, 20.77], [2.86, 1.508, 24.262], [0.422, 5.009, 24.32], [9.487, 8.508, 22.787], [5.316, 1.805, 18.88], [4.1, 10.063, 16.363], [9.486, 5.005, 22.795], [4.236, 8.457, 20.639], [8.077, 6.758, 22.303], [8.114, 8.509, 24.256], [2.83, 6.753, 22.303], [1.571, 10.26, 23.884], [2.827, 3.26, 22.308], [4.234, 5.002, 22.794], [6.343, 10.655, 19.4], [5.351, 6.751, 22.504], [9.057, 4.822, 14.69], [9.783, 3.616, 16.072], [7.65, 3.404, 13.876], [-0.036, 6.179, 15.269], [0.251, 5.305, 11.319], [2.357, 3.311, 14.448], [5.253, 9.919, 14.631], [6.306, 9.106, 17.073], [7.004, 8.435, 20.338], [2.54, 0.533, 15.721], [0.395, 8.426, 15.071], [2.535, 5.632, 16.62], [0.292, 5.257, 17.515], [7.746, 5.689, 15.953], [8.918, 9.908, 18.311], [2.325, 3.347, 19.869], [8.634, 4.664, 18.317], [5.039, 5.714, 16.465], [0.691, 1.913, 15.413], [6.191, 7.426, 14.855], [3.659, 0.509, 12.794], [3.954, 9.791, 18.425], [8.613, 4.03, 11.589], [1.712, 3.532, 12.309], [3.764, 3.471, 16.204]]}, "run_times": ["melt and quench of 2 cells with the learned potential PET-MAD, 64 runs (166 atoms): 2,112 to 5,669 s each on 4 vCPUs (AMD EPYC, Intel Xeon).", "r²SCAN relaxation, 128 runs (166 atoms): 172 to 1,540 s each on 16 vCPUs (AMD EPYC, Intel Xeon).", "HSE06 single point, 4 runs (166 atoms): 456 to 964 s each on 16 vCPUs (AMD EPYC, Intel Xeon)."]}